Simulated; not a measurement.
{"formula": "Sr2Ir5Ge4", "space_group": "Fmmm", "property": "Mössbauer parameters", "of": {"nucleus": "193Ir"}, "method": {"name": "r²SCAN", "program": "dft", "known_error": "These runs use's own PAW data, which differ from the ground state's."}, "notes": ["Spin–orbit coupling is left out, which can move the gradients at and beside Ir. In our tests it moved some heavy elements' by next to nothing, and Bi's in Bi₂Se₃ by over half.", "Where the asymmetry is near 1, the signs and Vzz's axis say little."], "values": {"sites": {"Ir1": {"isomer_shift_mm_per_s": -0.69, "quadrupole_splitting_mm_per_s": -0.98, "Vzz_1e21_V_per_m2": -5.96, "asymmetry": 0.66, "Vzz_axis": "along a"}, "Ir2": {"isomer_shift_mm_per_s": -0.55, "quadrupole_splitting_mm_per_s": 2.37, "Vzz_1e21_V_per_m2": 14.6, "asymmetry": 0.58, "Vzz_axis": "along c"}, "Ir3": {"isomer_shift_mm_per_s": -0.22, "quadrupole_splitting_mm_per_s": 2.72, "Vzz_1e21_V_per_m2": 15.8, "asymmetry": 0.87, "Vzz_axis": "along b"}}, "mean_isomer_shift_mm_per_s": -0.45}, "structure": {"cell": {"a": 5.742, "b": 10.064, "c": 14.508}, "sites": [["Sr", "8i", 0, 0, 0.374], ["Ir", "4a", 0, 0, 0], ["Ir", "8e", 0.25, 0.25, 0], ["Ir", "8f", 0.25, 0.25, 0.25], ["Ge", "16m", 0, 0.1627, 0.1279]], "relaxed_in": "r²SCAN", "starting_structure": "a calculated one from the Alexandria database"}, "ground_state": {"method": "r²SCAN", "program": "dft", "energy_above_hull_meV_per_atom": 67, "magnetic_order": "none"}, "notes_on_the_results": {"notes": ["The parameters are for atoms at rest. Velocities are for the γ ray of 73 keV. The splitting has the sign of eQVzz, for the ground level's tabulated quadrupole moment Q of +751 mb (Stone, IAEA, INDC(NDS)-0833, 2021). A site's number counts its element's sites in the structure's order.", "By Löwdin's projections in the DFT code, Ir1's d orbitals hold 8.09 electrons, and dxy + dx²−y² − (dxz + dyz)/2 − dz² is −0.28, with z along the axis of Vzz; Ir2's d orbitals hold 8.13 electrons, and dxy + dx²−y² − (dxz + dyz)/2 − dz² is −0.04, with z along the axis of Vzz; Ir3's d orbitals hold 8.17 electrons, and dxy + dx²−y² − (dxz + dyz)/2 − dz² is −0.28, with z along the axis of Vzz. These counts move charge from anions to cations, so they compare only between sites with like neighbours, and to about 0.03 electron. A positive imbalance makes Vzz more positive, but uneven p orbitals, which aren't counted, often outweigh it.", "The isomer shift is against Ir metal, from the density at the nucleus by a straight line that is fitted to the measured shifts of 7 sites. So few sites make the known error itself unsure, and five of them are complex ions, which we calculated in salts of our own choice."]}, "run_times": {"this_property": ["r²SCAN single point with electric field gradients (11 atoms, 1,152 k-points): 2.3 min on 4 vCPUs (Intel Xeon).", "r²SCAN single point with electric field gradients on a coarser k-mesh as a check (11 atoms, 480 k-points): 43 s on 4 vCPUs (Intel Xeon).", "r²SCAN single point (11 atoms, 480 k-points): 18 s on 16 vCPUs (AMD EPYC).", "Together these used 17 vCPU-minutes."]}}